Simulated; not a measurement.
{"formula": "Mg10Si3O14(OH)4", "space_group": "Pnnm", "property": "the elastic constants, and the bulk, shear and Young's moduli", "method": {"name": "small strains, starting from the crystal as relaxed in AM05", "program": "VASP 6.6.1", "run_in": "AM05", "as_run": ["VASP strained the relaxed crystal, in AM05."], "in_general": "The cell is strained slightly along each independent direction, its atoms are relaxed, and the elastic constants are read from the stresses, in the ground state's own method and magnetic order. The moduli are Hill's means for a dense polycrystal at 0 K. They say how a perfect crystal gives at first, and nothing of when it yields or breaks. Our DFT code, VASP or ABINIT gives the forces and stresses, and our own scripts fit the constants to them. Outside our DFT code they also relax the atoms, and they correct VASP's stress for its cutoff."}, "notes": ["VASP strained the relaxed crystal, in AM05."], "values": {"bulk_modulus_in_GPa": 139, "shear_modulus_in_GPa": 90, "Young's_modulus_in_GPa": 222}, "structure": {"cell": {"a": 5.125, "b": 14.018, "c": 8.762}, "sites": [["Mg", "4e", 0, 0, 0.3409], ["Mg", "4f", 0, 0.5, 0.3223], ["Mg", "4g", 0.3331, 0.1746, 0], ["Mg", "8h", 0.1569, 0.823, 0.1761], ["H", "8h", 0.0825, 0.1898, 0.3992], ["Si", "2a", 0, 0, 0], ["Si", "4g", 0.0154, 0.3765, 0], ["O", "4g", 0.0092, 0.2586, 0], ["O", "4g", 0.2943, 0.5872, 0], ["O", "4g", 0.3034, 0.921, 0], ["O", "8h", 0.0208, 0.2465, 0.342], ["O", "8h", 0.1449, 0.0733, 0.145], ["O", "8h", 0.1682, 0.4141, 0.1565]], "relaxed_in": "AM05", "starting_structure": "a published one from the Crystallography Open Database, whose coordinates are uncertain"}, "notes_on_the_results": {"notes": ["Elastic constants in GPa (atoms relaxed under strains of about 1%, x along a and y in the plane of a and b): C₁₁ = 258, C₁₂ = 63.2, C₁₃ = 88.0, C₂₂ = 287, C₂₃ = 71.5, C₃₃ = 266, C₄₄ = 83.8, C₅₅ = 90.0, C₆₆ = 83.0.", "A polycrystal, by Hill's mean: bulk modulus 139 GPa, shear modulus 90.0 GPa, Young's modulus 222 GPa, Poisson's ratio 0.23."]}, "run_times": {"this_calculation": ["The learned potential PET-OMat, finite-difference Hessian to precondition DFT's relaxation, 7 runs (70 atoms): 25 to 31 s each on 4 vCPUs (AMD EPYC), summing to 3.2 min.", "VASP, AM05 relaxation in a fixed cell for the elastic constants, 7 runs (70 atoms, 30 k-points): from 13 min (3 steps) to 39 min (4 steps) on 32 vCPUs, summing to 3.1 h.", "Together these used 101 vCPU-hours."]}}